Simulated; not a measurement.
{"material": "amorphous SiO₂/largely crystalline HfO₂ with an oxide layer of 75% Dy and 25% Sn", "family": "dipole layers between amorphous silica and largely crystalline hafnia", "design": {"dopant": "Dy", "codopant": "Sn", "share": 25}, "added_cations_1e14_per_cm2": {"Dy": 5.44, "Sn": 1.81}, "method": "Learned potentials made this structure. NEP89 quenched the two films, and PET-MAD relaxed them, and then, with every mass set to 25 u, melted the middle of the stack at 5000 K, held it at 3200 K for 4.5 ps, cooled it to 1400 K in 9 ps and then to 100 K, and relaxed it. r²SCAN in our DFT code at 500 eV (PAW, Γ point, dipole correction) then relaxed it for up to 12 steps, towards 0.12 eV/Å. Atoms tagged 0 stayed where the potentials put them, and those tagged 2 moved as one body. The undoped stacks' and crystalline oxides' values were calculated beforehand in our DFT code, with the same PAW files. A threshold shift is the vacuum step of a blank, which is the same stack with a layer of HfO₂, less this stack's. The learned potential is poor for open 4f shells, so it melted Y in place of Dy, and only the DFT relaxation tells the two apart. There Dy is trivalent, with its 4f electrons held in the core, so their levels are left out of the gap.", "check_against_measurements": "This method missed its check: for six elements, differences between mean shifts were 0.32 V off, where 0.25 was allowed and predicting no change gives 0.44. That supports a large change's direction, and not its size. The other quantities are unchecked. Measured with Dy alone, in other stacks: about −0.25 V from a 1 nm cap, of which an unknown share reached the interface (Van Elshocht et al., Journal of Vacuum Science and Technology B 27, 209, 2009). No measured shift was compared for Sn.", "limits": "There is no silicon channel, gate metal or fixed charge, and the layer was put at the interface by hand. The potentials have no explicit long-range electrostatics. PET-MAD's energies favour large dipoles more than r²SCAN's do, so it probably exaggerates differences between layers. The slab's free faces can set its gap. The melt's height is fixed by an assumed volume for each oxide, which the added thickness mostly repeats.", "note": "This is one small glass. Its step scatters from glass to glass by 0.6 to 1.2 V, depending on the layer, so only the mean of many is a prediction. A state's shares are as our DFT code divides it among the atoms, and another division would give other shares.", "caution": "Some of these results are doubtful; see the notes after them.", "zero_of_the_shifts": "The blank only adds HfO₂ to HfO₂, which should shift nothing, yet its vacuum step lies 0.26 ± 0.05 V from that of the stack with no layer, for an unknown cause. So the zero of these shifts is unsure by about that much, and those from the blank were mostly more negative than the measured ones. This layer's mean shift is negative from the blank and positive from the stack with no layer, so the calculation doesn't show which way it moves a threshold.", "threshold_shift_of_all_cells_V": {"mean": -0.245, "standard_error": 0.073, "cells": 123, "mean_from_the_stack_with_no_layer": 0.01}, "r2SCAN": {"vacuum_step_hafnia_less_silica_eV": -1.294, "slab_gap_eV": 3.86, "highest_filled_state_shares": {"O": 0.95, "Si": 0.0, "Hf": 0.02, "Sn": 0.0, "Dy": 0.02}, "lowest_empty_state_shares": {"O": 0.53, "Si": 0.01, "Hf": 0.25, "Sn": 0.19, "Dy": 0.02}, "threshold_shift_V": 0.318, "largest_force_left_eV_per_angstrom": 0.117, "dopants": {"Dy": {"effective_coordination_number": 5.39, "oxygen_bond_angstrom": 2.266, "share_of_its_oxygens_on_Si": 0.35, "share_of_its_oxygens_on_Hf": 0.69}, "Sn": {"effective_coordination_number": 5.49, "oxygen_bond_angstrom": 2.065, "share_of_its_oxygens_on_Si": 0.25, "share_of_its_oxygens_on_Hf": 0.75}}, "Si_O_Si_bridges": 42, "oxygens_on_one_Si": 12, "O_O_bonds": 0}, "structure_from_the_learned_potentials": {"cell_angstrom": [10.5, 10.5, 29.0], "elements": "O O O O O O Si O Si Si Si O O O O O Si Si Si O O O O O O Si Si Si O O O Si O O O O Si O O O O Si O O O O Si Si O O Si Si O O Si O O O O O Si Si Si Si O O O Si O O O Si O O Hf O O Hf O Hf O O O Hf O Hf O O O O Hf O Hf Hf Hf Hf O O O O O O Hf O O O Hf O Hf O O O O Hf O O Hf Hf O O O Hf O O Hf O Hf O O O Hf Hf O O O Hf Hf O O O O Hf O O Sn Dy Dy Sn O O O O O O O O O Dy Dy O Dy O O O Dy", "tags": "101110011011010001010010011000100001011110010000100011110011111001010101211122122221221112212111211211222111121122221212211221122111221221112221111111111111111111111", "positions_angstrom": [[8.174, 2.621, 9.777], [5.072, 6.774, 6.341], [5.661, 6.26, 9.691], [8.792, 4.281, 11.791], [1.599, 8.034, 12.029], [7.881, 7.636, 6.004], [1.552, 8.604, 6.346], [3.213, 1.212, 15.323], [4.209, 5.622, 9.66], [4.148, 9.952, 6.179], [6.461, 10.305, 10.994], [3.228, 6.713, 10.392], [2.979, 3.093, 6.248], [1.496, 9.63, 14.732], [3.766, 5.393, 8.071], [9.77, 1.144, 8.436], [4.413, 2.364, 6.48], [3.035, 10.27, 14.72], [8.202, 1.289, 8.84], [7.737, 7.384, 10.81], [1.189, 4.68, 7.83], [5.832, 3.13, 6.172], [0.15, 0.226, 12.553], [2.469, 7.542, 7.211], [9.342, 5.638, 5.283], [1.775, 6.704, 11.11], [3.702, 0.635, 11.67], [9.357, 4.074, 5.73], [6.7, 7.83, 8.196], [0.802, 9.751, 7.21], [0.787, 6.676, 9.85], [0.252, 5.694, 8.691], [4.373, 0.968, 5.632], [9.897, 6.681, 7.691], [2.63, 5.498, 5.748], [5.683, 8.901, 10.507], [3.447, 0.871, 8.633], [7.517, 9.915, 12.116], [0.676, 10.38, 10.068], [6.348, 4.032, 12.653], [10.494, 2.404, 10.965], [7.42, 2.819, 6.452], [1.883, 1.278, 8.45], [3.77, 4.187, 13.269], [0.444, 3.66, 5.642], [4.423, 2.023, 8.068], [1.805, 4.212, 6.373], [0.62, 0.262, 8.449], [2.314, 1.502, 11.74], [3.784, 10.035, 7.772], [9.432, 7.019, 6.151], [6.34, 7.835, 6.618], [5.34, 0.851, 11.664], [9.87, 4.617, 9.51], [6.486, 7.628, 9.792], [1.684, 5.438, 12.14], [8.34, 2.939, 5.044], [7.462, 1.465, 7.385], [3.722, 8.939, 15.426], [3.616, 0.225, 10.102], [4.946, 4.708, 12.228], [9.345, 3.482, 10.509], [2.378, 5.039, 13.568], [3.541, 6.37, 6.796], [8.438, 3.956, 7.128], [7.284, 0.232, 9.639], [2.795, 9.296, 5.474], [7.857, 4.488, 13.098], [5.598, 9.187, 6.054], [6.603, 4.525, 19.388], [0.24, 7.899, 5.607], [0.768, 1.017, 11.298], [7.779, 3.09, 21.938], [1.241, 3.427, 17.254], [10.125, 8.334, 18.596], [5.144, 6.287, 12.384], [7.778, 10.091, 21.939], [3.94, 1.336, 22.435], [3.918, 2.777, 18.22], [1.274, 6.585, 23.53], [7.822, 1.338, 23.896], [10.306, 6.587, 22.137], [10.306, 3.087, 22.139], [7.943, 3.111, 19.839], [2.569, 4.836, 23.907], [1.275, 3.085, 23.531], [8.625, 8.347, 20.194], [5.964, 8.43, 13.936], [1.293, 4.763, 19.686], [7.822, 4.837, 23.894], [6.529, 3.084, 23.525], [3.626, 6.828, 18.049], [9.192, 4.836, 22.423], [2.554, 3.065, 19.747], [4.929, 5.234, 18.372], [7.586, 10.228, 19.882], [0.128, 1.336, 23.951], [8.949, 4.83, 20.395], [0.858, 9.999, 18.286], [5.382, 1.335, 23.956], [8.408, 3.566, 14.273], [3.573, 10.049, 18.161], [1.275, 10.084, 23.531], [0.128, 4.837, 23.953], [2.528, 6.589, 21.949], [3.779, 4.93, 20.144], [0.287, 8.894, 13.341], [6.612, 1.591, 19.487], [4.986, 0.941, 18.416], [10.305, 10.085, 22.14], [7.986, 6.104, 13.62], [1.272, 1.577, 19.579], [5.053, 10.085, 22.144], [6.529, 6.584, 23.524], [2.569, 1.339, 23.908], [5.382, 8.334, 23.956], [2.404, 6.724, 19.731], [9.192, 1.336, 22.423], [3.746, 1.234, 20.298], [2.527, 3.09, 21.948], [7.78, 6.589, 21.938], [7.682, 6.377, 19.81], [6.079, 0.214, 16.842], [2.57, 8.338, 23.905], [3.941, 8.335, 22.434], [9.106, 6.468, 18.461], [8.979, 6.975, 15.478], [5.382, 4.835, 23.956], [7.821, 8.337, 23.893], [6.172, 6.852, 18.597], [2.365, 10.021, 19.77], [10.204, 1.207, 18.274], [0.128, 8.334, 23.953], [5.053, 3.085, 22.144], [1.052, 8.276, 20.066], [6.529, 10.084, 23.525], [9.193, 8.335, 22.423], [8.854, 8.685, 14.017], [9.064, 1.301, 20.238], [8.768, 10.119, 18.237], [5.053, 6.584, 22.142], [3.94, 4.835, 22.435], [2.527, 10.092, 21.949], [0.299, 7.134, 14.459], [7.39, 7.963, 12.716], [1.776, 7.617, 16.021], [4.093, 7.871, 13.262], [0.0, 4.908, 18.129], [4.356, 4.358, 10.698], [1.552, 4.022, 14.512], [4.71, 4.674, 16.557], [7.406, 8.023, 16.337], [1.074, 6.771, 18.003], [10.045, 8.363, 16.548], [3.555, 8.351, 20.35], [9.705, 5.215, 16.254], [3.505, 10.168, 13.057], [3.168, 3.274, 16.042], [8.069, 10.072, 16.02], [9.706, 1.231, 16.314], [5.305, 8.493, 17.315], [9.29, 3.178, 18.326], [2.847, 6.371, 14.412], [5.916, 9.597, 19.199], [10.147, 3.218, 15.384]]}, "structure_after_r2SCAN": {"cell_angstrom": [10.5, 10.5, 29.0], "elements": "O O O O O O Si O Si Si Si O O O O O Si Si Si O O O O O O Si Si Si O O O Si O O O O Si O O O O Si O O O O Si Si O O Si Si O O Si O O O O O Si Si Si Si O O O Si O O O Si O O Hf O O Hf O Hf O O O Hf O Hf O O O O Hf O Hf Hf Hf Hf O O O O O O Hf O O O Hf O Hf O O O O Hf O O Hf Hf O O O Hf O O Hf O Hf O O O Hf Hf O O O Hf Hf O O O O Hf O O Sn Dy Dy Sn O O O O O O O O O Dy Dy O Dy O O O Dy", "tags": "101110011011010001010010011000100001011110010000100011110011111001010101211122122221221112212111211211222111121122221212211221122111221221112221111111111111111111111", "positions_angstrom": [[8.219, 2.613, 9.784], [5.072, 6.774, 6.341], [5.801, 6.136, 9.601], [8.981, 4.125, 11.854], [1.771, 7.921, 11.905], [7.881, 7.636, 6.004], [1.552, 8.604, 6.346], [3.492, 0.91, 15.079], [4.34, 5.525, 9.602], [4.148, 9.952, 6.179], [6.523, 10.217, 11.007], [3.421, 6.626, 10.421], [2.979, 3.093, 6.248], [1.644, 9.415, 14.561], [3.766, 5.393, 8.071], [9.77, 1.144, 8.436], [4.413, 2.364, 6.48], [3.188, 9.978, 14.499], [8.202, 1.289, 8.84], [7.851, 7.293, 10.722], [1.189, 4.68, 7.83], [5.832, 3.13, 6.172], [0.191, 0.135, 12.521], [2.469, 7.542, 7.211], [9.342, 5.638, 5.283], [1.896, 6.605, 10.985], [3.77, 0.536, 11.615], [9.357, 4.074, 5.73], [6.7, 7.83, 8.196], [0.802, 9.751, 7.21], [0.933, 6.705, 9.724], [0.252, 5.694, 8.691], [4.373, 0.968, 5.632], [9.897, 6.681, 7.691], [2.63, 5.498, 5.748], [5.742, 8.775, 10.541], [3.447, 0.871, 8.633], [7.541, 9.78, 12.141], [0.717, 10.315, 10.038], [6.483, 3.731, 12.461], [10.609, 2.33, 10.891], [7.42, 2.819, 6.452], [1.883, 1.278, 8.45], [3.866, 3.905, 12.988], [0.444, 3.66, 5.642], [4.423, 2.023, 8.068], [1.805, 4.212, 6.373], [0.62, 0.262, 8.449], [2.382, 1.397, 11.751], [3.784, 10.035, 7.772], [9.432, 7.019, 6.151], [6.34, 7.835, 6.618], [5.4, 0.788, 11.615], [9.907, 4.635, 9.557], [6.561, 7.535, 9.767], [1.745, 5.224, 11.84], [8.34, 2.939, 5.044], [7.462, 1.465, 7.385], [3.843, 8.582, 15.062], [3.658, 0.171, 10.057], [5.111, 4.453, 12.047], [9.446, 3.415, 10.498], [2.459, 4.77, 13.238], [3.541, 6.37, 6.796], [8.438, 3.956, 7.128], [7.331, 0.192, 9.654], [2.795, 9.296, 5.474], [7.913, 4.256, 13.063], [5.598, 9.187, 6.054], [6.801, 4.25, 18.758], [0.24, 7.899, 5.607], [0.834, 0.929, 11.285], [7.98, 2.806, 21.307], [1.625, 3.152, 17.04], [10.325, 8.075, 18.128], [5.382, 6.014, 12.244], [7.979, 9.808, 21.308], [4.141, 1.053, 21.804], [4.229, 2.584, 17.639], [1.476, 6.302, 22.899], [8.023, 1.055, 23.264], [10.508, 6.304, 21.505], [10.507, 2.804, 21.507], [8.111, 2.823, 19.206], [2.77, 4.552, 23.275], [1.476, 2.802, 22.9], [8.796, 8.049, 19.61], [5.996, 8.163, 13.807], [1.456, 4.499, 19.298], [8.023, 4.554, 23.262], [6.73, 2.801, 22.894], [3.717, 6.467, 17.398], [9.393, 4.553, 21.792], [2.706, 2.805, 19.053], [5.097, 4.915, 17.748], [7.742, 9.959, 19.275], [0.33, 1.052, 23.32], [9.183, 4.578, 19.695], [1.076, 9.694, 17.753], [5.584, 1.051, 23.325], [8.367, 3.293, 14.243], [3.762, 9.774, 17.552], [1.476, 9.801, 22.9], [0.329, 4.553, 23.321], [2.73, 6.306, 21.318], [3.962, 4.641, 19.53], [0.415, 8.714, 13.193], [6.811, 1.315, 18.863], [5.161, 0.671, 17.791], [10.506, 9.802, 21.509], [8.024, 5.863, 13.556], [1.476, 1.242, 19.097], [5.254, 9.802, 21.512], [6.73, 6.301, 22.893], [2.77, 1.056, 23.276], [5.583, 8.051, 23.325], [2.614, 6.438, 19.186], [9.393, 1.053, 21.792], [3.961, 0.958, 19.658], [2.728, 2.807, 21.317], [7.981, 6.306, 21.307], [7.815, 6.121, 19.164], [6.263, -0.038, 16.237], [2.771, 8.055, 23.274], [4.142, 8.052, 21.802], [9.16, 6.254, 17.722], [9.187, 6.679, 15.287], [5.583, 4.552, 23.325], [8.022, 8.054, 23.262], [6.266, 6.567, 18.044], [2.595, 9.75, 19.183], [10.429, 0.878, 17.79], [0.329, 8.051, 23.322], [5.254, 2.802, 21.512], [1.264, 8.023, 19.571], [6.73, 9.801, 22.894], [9.394, 8.052, 21.792], [8.985, 8.429, 13.772], [9.25, 1.038, 19.64], [8.984, 9.84, 17.701], [5.254, 6.301, 21.51], [4.141, 4.552, 21.804], [2.728, 9.808, 21.318], [0.441, 6.869, 14.09], [7.463, 7.745, 12.633], [1.996, 7.283, 15.684], [4.185, 7.625, 12.889], [0.155, 4.614, 17.779], [4.499, 4.184, 10.513], [1.66, 3.717, 14.152], [4.981, 4.421, 15.908], [7.64, 7.838, 15.994], [1.182, 6.461, 17.624], [10.321, 8.122, 16.112], [3.793, 8.053, 19.72], [10.108, 4.917, 15.856], [3.605, 9.928, 12.842], [3.408, 3.021, 15.53], [8.248, 9.877, 15.502], [9.963, 0.908, 15.83], [5.528, 8.212, 16.684], [9.493, 2.864, 17.692], [2.984, 6.093, 14.036], [6.098, 9.325, 18.576], [10.265, 2.913, 15.028]]}, "notes_on_the_results": {"known_limit": "Where our DFT code holds a lanthanide's 4f shell in the core, it uses pslibrary's PAW files with an added f projector. That projector was set by agreement with VASP, so a repeat in VASP isn't wholly independent. "}, "run_times": ["melt and quench of 2 cells with the learned potential PET-MAD, 64 runs (165 atoms): 2,145 to 5,283 s each on 4 vCPUs (AMD EPYC, Intel Xeon).", "r²SCAN relaxation in our DFT code, 126 runs (165 atoms): 118 to 1,327 s each on 16 vCPUs (AMD EPYC, Intel Xeon).", "HSE06 single point in our DFT code, 4 runs (165 atoms): 868 to 1,175 s each on 16 vCPUs (AMD EPYC, Intel Xeon)."]}